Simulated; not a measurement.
{"material": "amorphous Si₇₈La₂₂ oxynitride with 35% N", "nominal_atomic_percent": {"La": 8.43, "N": 21.58, "O": 40.08, "Si": 29.9}, "how_its_cells_were_made": "The learned potential PET-MAD-S 1.6 cooled 6 melts of about 100 atoms (starting temperature 3700 to 4400 K) at 81 to 97 K/ps, with its pressure corrected to DFT's, to 45% of their starting temperature, and then to 300 K in a few ps. VASP, in r²SCAN+rVV10 without spin, then relaxed each glass's atoms and volume at 0 K. Springs kept the hot anions from pairing. So fast a quench leaves more disorder than a real glass has, and the composition may really crystallise or unmix.", "cell": "Number 1 of 6. One cell's values scatter about the glass's.", "atoms_in_the_cell": {"La": 8, "N": 22, "O": 41, "Si": 31}, "structure": {"method": "A learned potential's quench, last relaxed in r²SCAN+rVV10 by our DFT code.", "cubic_cell_side_angstrom": 11.103, "positions_angstrom": {"La": [[11.07, 8.32, 2.28], [10.59, 1.66, 1.08], [3.58, 9.37, 1.66], [0.02, 10.08, 8.31], [5.32, 2.33, 10.34], [4.11, 10.09, 8.17], [9.07, 5.67, 0.13], [10.93, 5.01, 8.25]], "N": [[2.64, 5.19, 1.02], [6.86, 2.77, 8.03], [0.27, 9.69, 5.88], [7.04, 3.61, 4.02], [7.65, 10.51, 0.57], [4.5, 8.06, 6.84], [5.68, 1.19, 1.22], [5.34, 3.29, 5.75], [2.84, 6.84, 4.79], [5.46, 5.97, 5.24], [7.42, 5.33, 1.79], [7.04, 1.04, 5.48], [8.73, 4.81, 9.12], [4.11, 3.88, 8.19], [3.44, 6.48, 9.94], [1.51, 3.12, 8.68], [2.95, 4.52, 3.94], [4.7, 5.91, 2.47], [9.6, 3.75, 2.37], [1.8, 7.82, 0.52], [0.06, 5.99, 1.76], [0.25, 5.28, 4.39]], "O": [[3.75, 9.21, 10.36], [1.09, 3.47, 2.35], [8.73, 5.57, 4.2], [0.07, 1.49, 6.86], [4.95, 1.56, 3.75], [6.95, 9.14, 5.05], [1.95, 4.97, 6.63], [0.67, 0.84, 10.05], [5.57, 5.97, 8.21], [4.56, 8.6, 4.04], [10.3, 10.38, 1.23], [6.8, 7.72, 2.84], [9.55, 1.64, 4.91], [1.72, 0.61, 4.95], [1.75, 8.63, 8.86], [2.62, 2.55, 6.3], [9.36, 3.35, 7.0], [6.02, 10.14, 2.73], [3.2, 0.37, 2.11], [5.13, 1.21, 7.51], [0.41, 5.8, 10.31], [4.97, 4.71, 10.63], [6.86, 0.57, 9.28], [3.71, 2.91, 1.78], [9.14, 10.28, 4.33], [8.73, 0.83, 7.44], [8.97, 9.19, 6.71], [2.88, 9.61, 5.74], [9.21, 10.23, 9.86], [8.85, 1.69, 10.76], [6.62, 10.26, 7.38], [5.48, 7.03, 0.55], [7.42, 4.93, 6.58], [3.35, 1.27, 9.86], [7.08, 7.55, 7.08], [10.14, 6.35, 6.57], [9.27, 8.09, 0.53], [2.06, 0.47, 7.78], [9.94, 7.82, 4.46], [1.64, 9.49, 3.39], [7.92, 0.89, 2.88]], "Si": [[6.22, 6.46, 1.96], [4.35, 1.48, 2.25], [6.13, 8.86, 3.72], [11.01, 4.62, 2.76], [1.88, 1.57, 9.26], [2.66, 4.04, 2.31], [9.88, 9.23, 5.34], [9.99, 6.19, 5.01], [8.35, 0.63, 4.44], [2.62, 8.01, 10.1], [1.62, 1.3, 6.39], [5.64, 6.82, 6.82], [1.55, 10.09, 4.89], [5.29, 2.88, 7.34], [3.65, 8.2, 5.43], [4.16, 5.9, 0.53], [6.44, 4.56, 5.35], [4.44, 5.35, 9.16], [6.84, 0.17, 1.84], [6.11, 2.24, 4.65], [9.11, 9.66, 0.37], [2.55, 3.66, 7.5], [8.03, 4.04, 7.84], [6.97, 0.91, 7.45], [7.35, 9.05, 6.61], [8.18, 4.47, 3.04], [9.63, 1.85, 6.53], [4.13, 5.82, 4.05], [8.1, 0.36, 10.27], [1.87, 5.39, 4.98], [1.27, 6.14, 0.55]]}}, "density": {"method": "The volume that VASP's r²SCAN+rVV10 gave after the learned potential's quench.", "known_error": "It was 4% from the measured density (root mean square) in 45 oxide glasses and dense films.", "g_per_cm3": 3.57}, "thermal_conductivity": {"method": "Calculated by the harmonic theory of Allen and Feldman, in r²SCAN+rVV10 without spin, by our plane-wave PAW DFT code. That relaxed the cell's atoms again at its volume, to 0.003 eV/Å, and found its force constants by perturbation theory, at 500 eV and Γ. They were interpolated to 4×4×4 wavevectors, with the long-ranged forces of the Born charges. A mode's diffusivity sums its couplings to the others by the heat flux, and we gave that sum's delta function a Gaussian's standard deviation of 1.5 meV, which is four spacings of the lower half of the modes. The modes have Bose–Einstein statistics, and the structure is frozen at every temperature. Anharmonicity, the long free paths of sound waves, any electrons' heat and a film's interfaces are left out.", "known_error": "It usually reads low, and it failed its check on films. For about 55 bulk oxide glasses at room temperature, it gave a median 0.8 of the measured value, and 0.65 to 1.1 for eight in ten. About a quarter of those were measured as diffusivities, which we multiplied by our own heat capacities. For 19 oxide and nitride films the median was 0.8 too, but that range was 0.5 to 1.6, and it predicted the changes between one laboratory's films no better than assuming none. In–Zn and In–Ga–Zn oxides read 0.45 to 0.75, and no oxide of Hf or Zr could be checked. Other temperatures are nearly unchecked, and the cold values can be much lower still, as Si₃N₄'s was at 100 K.", "at_300_k_w_per_m_k": 0.743, "along_x_y_and_z_at_300_k_w_per_m_k": [0.806, 0.748, 0.676], "by_temperature_w_per_m_k": {"100 K": 0.339, "150 K": 0.488, "200 K": 0.598, "250 K": 0.68, "300 K": 0.743, "400 K": 0.831, "500 K": 0.886, "600 K": 0.922}}, "dielectric_response": {"method": "Perturbation theory in r²SCAN+rVV10 by our DFT code, on a shifted 2×2×2 mesh, with the ions' part from the harmonic modes at Γ. One soft mode can dominate that part in a cell.", "known_error": "These weren't themselves checked against measurements. In 356 oxide cells both constants were a median 2% above those of a method in VASP, whose static constant erred by about 25% against measured oxides. That one was 1.6 to 1.8 times too high for five of nine films with much La or Zr, and only 0.4 to 0.6 of the four highest measured constants, those of Nb₂O₅, SrTa₂O₆, LaLuO₃ and a bismuth borate.", "electronic_dielectric_constant": 3.27, "static_dielectric_constant": 9.38, "mean_born_charges_e": {"La": 3.95, "N": -2.32, "O": -1.97, "Si": 3.23}}, "run_times": ["r²SCAN+rVV10 relaxation, perturbation theory with a field and Allen–Feldman sums in our DFT code (102 atoms): 460 s on 16 vCPUs (AMD EPYC)."]}